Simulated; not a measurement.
{"formula": "Sc2WFe3", "space_group": "P6_3/mmc", "property": "magnetocrystalline anisotropy and orbital moments", "method": {"name": "r²SCAN with spin–orbit coupling, in the projected form, by second variation, summed by tetrahedra, without the spins' canting", "program": "dft", "known_error": "On 20 ferromagnetic metals in our tests, given their measured structures and orders, it had the measured easy direction for 16 and the anisotropy constant within a factor of two for 10, but another order can reverse its sign. r²SCAN has no unique form for spins that can tilt. On 60 random magnets with small cells, in the DFT code but with smearing, older PAW data and coarser k-meshes, the spin–orbit part in its multicollinear form, which we trust less, differed from the projected form's by a median of 21%, and had the other sign for 6."}, "notes": ["With so heavy an element, second variation can be a third off a self-consistent result.", "The anisotropy is for 0 K, and includes the dipolar energy. We haven't tested the orbital moments against measurements.", "The remaining notes are on the crystal's structure and ground state.", "r²SCAN puts the magnetic metals Cr, Fe and Co too low in energy beside many of their compounds, so one that has been made can seem unstable, most of all where that element is among its competing phases.", "r²SCAN can give a metal moments that are too large, or that the real one lacks, and can choose the wrong order."], "structure": {"cell": {"a": 5.118, "c": 8.109}, "sites": [["Sc", "4f", "1/3", "2/3", 0.0611], ["W", "2a", 0, 0, 0], ["Fe", "6h", 0.8278, 0.6556, 0.25]], "relaxed_in": "r²SCAN", "starting_structure": "a calculated one from the Alexandria database"}, "values": {"anisotropy_constant_MJ_per_m3": 2.17, "anisotropy_energy_meV_per_magnetic_atom": 0.42, "easy_axis": "c", "direction_is_clear_of_the_k_point_error": true, "orbital_moments_μB": {"spins along c": {"Sc": -0.014, "Fe": 0.038}, "spins along a": {"Sc": 0.002, "Fe": 0.063}}}, "ground_state": {"method": "r²SCAN", "program": "dft", "energy_above_hull_meV_per_atom": 102, "magnetic_order": "antiferromagnetic"}, "notes_on_the_results": {"notes": ["In the calculated order, spins are parallel out to 2.64 Å, and opposed in all of the Fe–Fe pairs at 4.33 Å and in none at 4.43 Å. The real crystal's pattern can be another.", "Spin–orbit coupling is added to the collinear state by second variation. In r²SCAN the spin moments within atomic spheres are Sc ±0.11, Fe ±2.28 μB.", "The easy axis is c. Spins at right angles to it, along a, cost 0.42 meV per magnetic atom more, so K = 2.17 MJ/m³, to within about 0.21 from the k-points and how they are summed.", "In meV per magnetic atom, the energy along a less that along c is made of +0.57 from spin–orbit coupling in second variation with smearing, −0.08 from removing the smearing and −0.08 from the dipolar fields between the atoms (without a sample's shape). Half the change in each element's spin–orbit energy is Sc +0.01, W +0.54, Fe +0.02. That splits what two elements cause together equally between them, and would add up to the first part if second order were exact.", "Orbital moments are means over a site's atoms, projected on orthogonalised (Löwdin) atomic orbitals, in second variation, and positive where parallel to the atom's spin.", "The dipolar part is summed over the spin density of the run without spin–orbit coupling. It leaves out each atom's field on itself, taking an atom to be all the points that lie nearest to it.", "In its projected form, r²SCAN sees the spin density only along the direction that is being tested, so a tilt of the spins away from that direction has no exchange field. Symmetry lets the spins cant when they lie along some of these directions. The projected form leaves out the energy of that canting, which can exceed the whole anisotropy, and reverse its sign.", "The finest k-mesh has 8,640 points. The directions' energies are summed on it by tetrahedra, which have no smearing but converge more slowly with the k-mesh. The density, the spin and orbital moments and the elements' shares have a Gaussian smearing of 0.1 eV. The PAW data and the cutoff, of 561 eV, are the defaults of the DFT code."]}, "run_times": {"this_property": ["r²SCAN single point (12 atoms, 320 k-points, spin-polarised): 50 s on 4 vCPUs (Intel Xeon).", "NumPy and SciPy, dipolar sum over the spin density: 9 s on 4 vCPUs (Intel Xeon).", "r²SCAN single point with force-theorem magnetic anisotropy, continued from the converged state, 2 runs (12 atoms, 320 k-points, spin-polarised): 8.5 min (2,560-point k-mesh for the non-self-consistent bands) and 13 min (8,640-point k-mesh for the non-self-consistent bands) on 4 vCPUs (Intel Xeon).", "Together these used 90 vCPU-minutes."]}}